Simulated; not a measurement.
{"material": "amorphous SiO₂/largely crystalline HfO₂ with an oxide layer of 75% Be and 25% In", "family": "dipole layers between amorphous silica and largely crystalline hafnia", "design": {"dopant": "In", "codopant": "Be", "share": 75}, "added_cations_1e14_per_cm2": {"Be": 5.44, "In": 1.81}, "method": "Learned potentials made this structure. NEP89 quenched the two films, and PET-MAD relaxed them, and then, with every mass set to 25 u, melted the middle of the stack at 5000 K, held it at 3200 K for 4.5 ps, cooled it to 1400 K in 9 ps and then to 100 K, and relaxed it. r²SCAN at 500 eV (PAW, Γ point, dipole correction) then relaxed it for up to 12 steps, towards 0.12 eV/Å. Atoms tagged 0 stayed where the potentials put them, and those tagged 2 moved as one body. The undoped stacks' and crystalline oxides' values were calculated beforehand in the DFT code, with the same PAW files. A threshold shift is the vacuum step of a blank, which is the same stack with a layer of HfO₂, less this stack's.", "check_against_measurements": "This method missed its check: for six elements, differences between mean shifts were 0.32 V off, where 0.25 was allowed and predicting no change gives 0.44. That supports a large change's direction, and not its size. The other quantities are unchecked. No measured shift was compared for Be. No measured shift was compared for In.", "limits": "There is no silicon channel, gate metal or fixed charge, and the layer was put at the interface by hand. The potentials have no explicit long-range electrostatics. PET-MAD's energies favour large dipoles more than r²SCAN's do, so it probably exaggerates differences between layers. The slab's free faces can set its gap. The melt's height is fixed by an assumed volume for each oxide, which the added thickness mostly repeats.", "note": "This is one small glass. Its step scatters from glass to glass by 0.6 to 1.2 V, depending on the layer, so only the mean of many is a prediction. A state's shares are as the DFT code divides it among the atoms, and another division would give other shares.", "zero_of_the_shifts": "The blank only adds HfO₂ to HfO₂, which should shift nothing, yet its vacuum step lies 0.26 ± 0.05 V from that of the stack with no layer, for an unknown cause. So the zero of these shifts is unsure by about that much, and those from the blank were mostly more negative than the measured ones.", "threshold_shift_of_all_cells_V": {"mean": 0.143, "standard_error": 0.076, "cells": 128, "mean_from_the_stack_with_no_layer": 0.407}, "r2SCAN": {"vacuum_step_hafnia_less_silica_eV": -2.771, "slab_gap_eV": 3.266, "highest_filled_state_shares": {"Si": 0.02, "O": 0.96, "Hf": 0.0, "In": 0.01, "Be": 0.01}, "lowest_empty_state_shares": {"Si": 0.0, "O": 0.39, "Hf": 0.61, "In": 0.0, "Be": 0.0}, "threshold_shift_V": 0.689, "largest_force_left_eV_per_angstrom": 0.184, "dopants": {"Be": {"effective_coordination_number": 3.5, "oxygen_bond_angstrom": 1.604, "share_of_its_oxygens_on_Si": 0.39, "share_of_its_oxygens_on_Hf": 0.61}, "In": {"effective_coordination_number": 4.81, "oxygen_bond_angstrom": 2.135, "share_of_its_oxygens_on_Si": 0.73, "share_of_its_oxygens_on_Hf": 0.36}}, "Si_O_Si_bridges": 40, "oxygens_on_one_Si": 15, "O_O_bonds": 0}, "structure_from_the_learned_potentials": {"cell_angstrom": [10.5, 10.5, 28.0], "elements": "Si Si Si O O Si O Si O O O O O Si O Si O Si O O O Si O O Si O O O O O Si Si Si O Si Si O Si O O O O Si O Si O O O O O Si Si O O O Si Si O O O Si O O Si O O O O O O O O Hf O O O Hf O O O O O O O O O O O Hf Hf O O O O Hf O Hf Hf Hf Hf Hf O O O O Hf O Hf O Hf Hf O O O O Hf O O Hf O Hf Hf Hf O O Hf Hf O Hf Hf O O O O Hf O O O O O O O O O In O O O Be O O Be O O O In Be Be Be Be O", "tags": "10000010011110101010001000001111110011000001101000111111111011110110100012221221221222211111122111212121121212221121112221122111221221211122122111111111111111111", "positions_angstrom": [[3.636, 6.24, 12.033], [4.351, 6.326, 8.857], [2.448, 8.462, 8.008], [2.838, 4.144, 6.168], [7.627, 9.33, 5.31], [5.653, 1.527, 7.757], [5.348, 0.552, 8.96], [7.677, 0.293, 6.004], [6.146, 0.677, 6.438], [9.17, 4.724, 15.979], [7.272, 8.32, 11.482], [3.832, 6.264, 10.386], [9.945, 4.302, 13.275], [7.079, 5.138, 6.11], [9.192, 9.798, 13.804], [1.261, 4.443, 6.418], [2.065, 3.461, 10.32], [0.442, 7.311, 6.358], [4.951, 9.569, 10.857], [1.574, 8.473, 6.624], [0.241, 3.421, 5.616], [9.214, 2.897, 5.933], [8.566, 7.891, 15.507], [8.537, 1.519, 5.274], [8.112, 7.9, 5.94], [5.745, 7.101, 8.698], [7.882, 7.853, 7.561], [10.353, 6.924, 7.809], [10.081, 4.075, 10.686], [10.068, 1.049, 12.133], [0.307, 7.338, 9.342], [0.04, 0.13, 13.416], [8.478, 7.314, 11.073], [0.961, 6.026, 10.024], [7.291, 6.694, 8.55], [4.309, 4.074, 6.846], [7.33, 0.455, 11.557], [6.47, 9.69, 11.356], [3.362, 9.729, 8.356], [4.557, 2.524, 7.159], [8.149, 4.062, 5.549], [8.451, 0.153, 7.422], [8.473, 1.536, 8.291], [9.702, 8.043, 10.324], [4.078, 10.432, 9.664], [7.405, 5.312, 7.702], [1.431, 8.474, 9.257], [3.285, 7.091, 7.922], [7.002, 2.208, 8.36], [9.685, 7.836, 5.506], [1.965, 8.167, 13.613], [8.088, 9.218, 14.781], [7.905, 6.317, 9.954], [2.691, 5.089, 12.708], [5.146, 1.046, 14.687], [6.004, 10.382, 15.289], [3.218, 2.517, 11.112], [9.072, 1.244, 9.722], [7.694, 3.877, 11.891], [4.376, 4.826, 8.281], [9.076, 4.64, 11.911], [4.693, 3.097, 11.229], [2.63, 2.138, 12.583], [0.91, 4.43, 9.695], [0.984, 4.418, 8.037], [3.16, 1.065, 10.299], [1.189, 9.535, 13.141], [9.368, 2.627, 7.531], [5.236, 9.841, 16.686], [7.318, 6.586, 5.376], [1.026, 5.926, 5.78], [5.529, 4.662, 5.921], [0.996, 10.067, 18.537], [3.805, 6.402, 20.904], [6.292, 1.156, 22.663], [3.805, 9.902, 20.906], [6.413, 2.771, 18.59], [6.334, 6.403, 20.706], [1.087, 6.398, 20.727], [2.954, 8.491, 14.865], [6.291, 4.654, 22.66], [3.493, 1.149, 22.724], [0.397, 2.365, 16.82], [8.732, 8.15, 22.726], [1.047, 4.649, 22.683], [6.292, 8.159, 22.656], [9.062, 2.896, 20.912], [6.714, 4.354, 14.828], [6.33, 9.848, 18.609], [3.777, 7.539, 16.373], [5.22, 8.16, 19.084], [10.302, 4.605, 18.982], [2.355, 4.429, 18.342], [6.334, 9.91, 20.702], [2.344, 6.4, 22.307], [8.322, 6.09, 18.01], [1.366, 6.126, 18.598], [0.248, 5.419, 14.992], [10.179, 1.147, 21.206], [9.022, 1.419, 16.973], [7.585, 9.901, 22.291], [0.168, 8.127, 19.013], [1.089, 9.901, 20.726], [2.885, 7.155, 18.009], [5.678, 4.69, 18.971], [2.344, 2.898, 22.306], [5.119, 6.044, 12.658], [10.176, 4.647, 21.209], [7.686, 8.44, 18.365], [7.585, 6.4, 22.293], [2.344, 9.9, 22.307], [9.061, 9.898, 20.91], [5.551, 6.483, 16.764], [10.301, 1.196, 19.094], [6.336, 2.899, 20.704], [1.083, 2.953, 18.612], [5.126, 2.827, 17.032], [8.384, 2.285, 15.407], [7.584, 2.897, 22.293], [3.492, 8.15, 22.723], [4.923, 4.652, 21.187], [5.113, 4.542, 15.93], [6.462, 6.545, 18.582], [1.089, 2.894, 20.724], [3.807, 2.901, 20.908], [9.343, 7.839, 17.361], [3.676, 0.904, 17.29], [4.232, 3.569, 14.331], [4.922, 8.154, 21.185], [4.924, 1.152, 21.186], [7.509, 0.955, 18.316], [1.048, 8.151, 22.684], [8.731, 4.647, 22.724], [0.384, 6.485, 16.842], [10.178, 8.15, 21.209], [1.531, 3.884, 14.818], [8.185, 3.318, 17.902], [0.532, 1.305, 14.43], [1.048, 1.151, 22.684], [8.734, 1.146, 22.725], [5.058, 1.051, 19.006], [9.062, 6.399, 20.914], [3.491, 4.651, 22.722], [2.349, 1.356, 18.668], [5.804, 4.111, 12.676], [0.868, 7.054, 14.075], [2.612, 9.721, 17.393], [6.516, 9.244, 14.17], [8.965, 4.685, 17.636], [7.598, 10.398, 15.883], [3.468, 5.735, 15.444], [2.947, 4.593, 14.181], [8.955, 6.274, 12.189], [2.838, 1.75, 15.701], [10.006, 9.896, 17.142], [0.761, 2.804, 12.828], [8.812, 0.964, 11.141], [1.324, 2.265, 15.504], [3.925, 2.039, 14.581], [8.1, 3.764, 15.307], [2.9, 7.67, 12.38]]}, "structure_after_r2SCAN": {"cell_angstrom": [10.5, 10.5, 28.0], "elements": "Si Si Si O O Si O Si O O O O O Si O Si O Si O O O Si O O Si O O O O O Si Si Si O Si Si O Si O O O O Si O Si O O O O O Si Si O O O Si Si O O O Si O O Si O O O O O O O O Hf O O O Hf O O O O O O O O O O O Hf Hf O O O O Hf O Hf Hf Hf Hf Hf O O O O Hf O Hf O Hf Hf O O O O Hf O O Hf O Hf Hf Hf O O Hf Hf O Hf Hf O O O O Hf O O O O O O O O O In O O O Be O O Be O O O In Be Be Be Be O", "tags": "10000010011110101010001000001111110011000001101000111111111011110110100012221221221222211111122111212121121212221121112221122111221221211122122111111111111111111", "positions_angstrom": [[3.434, 6.302, 11.936], [4.351, 6.326, 8.857], [2.448, 8.462, 8.008], [2.838, 4.144, 6.168], [7.627, 9.33, 5.31], [5.653, 1.527, 7.757], [5.3, 0.602, 8.987], [7.677, 0.293, 6.004], [6.146, 0.677, 6.438], [8.919, 4.697, 15.532], [7.249, 8.333, 11.448], [3.783, 6.218, 10.344], [9.713, 4.127, 12.916], [7.079, 5.138, 6.11], [9.037, 9.684, 13.464], [1.261, 4.443, 6.418], [1.693, 3.331, 10.48], [0.442, 7.311, 6.358], [4.859, 9.602, 10.931], [1.574, 8.473, 6.624], [0.241, 3.421, 5.616], [9.214, 2.897, 5.933], [8.062, 7.835, 15.038], [8.537, 1.519, 5.274], [8.112, 7.9, 5.94], [5.745, 7.101, 8.698], [7.882, 7.853, 7.561], [10.353, 6.924, 7.809], [9.742, 4.146, 10.352], [9.921, 1.048, 11.947], [0.301, 7.329, 9.352], [-0.148, 0.114, 13.198], [8.455, 7.35, 11.072], [0.898, 5.989, 10.048], [7.291, 6.694, 8.55], [4.309, 4.074, 6.846], [7.207, 0.443, 11.548], [6.324, 9.658, 11.635], [3.362, 9.729, 8.356], [4.557, 2.524, 7.159], [8.149, 4.062, 5.549], [8.451, 0.153, 7.422], [8.473, 1.536, 8.291], [9.715, 8.043, 10.355], [4.062, 10.421, 9.683], [7.405, 5.312, 7.702], [1.438, 8.444, 9.263], [3.285, 7.091, 7.922], [7.002, 2.208, 8.36], [9.685, 7.836, 5.506], [1.761, 8.215, 13.332], [7.786, 9.19, 14.277], [7.93, 6.332, 9.94], [2.432, 5.187, 12.578], [4.743, 1.053, 14.195], [5.643, 10.421, 14.753], [3.089, 2.47, 11.065], [9.05, 1.242, 9.708], [7.367, 3.994, 11.668], [4.376, 4.826, 8.281], [8.803, 4.63, 11.636], [4.469, 3.222, 11.112], [2.571, 2.067, 12.585], [0.717, 4.424, 9.644], [0.984, 4.418, 8.037], [3.065, 1.05, 10.256], [1.07, 9.627, 12.907], [9.368, 2.627, 7.531], [4.95, 9.796, 16.151], [7.318, 6.586, 5.376], [1.026, 5.926, 5.78], [5.529, 4.662, 5.921], [0.718, 9.96, 18.036], [3.484, 6.303, 20.403], [5.972, 1.057, 22.162], [3.484, 9.803, 20.404], [6.156, 2.652, 18.094], [6.014, 6.304, 20.205], [0.767, 6.299, 20.226], [2.799, 8.466, 14.548], [5.971, 4.555, 22.159], [3.172, 1.05, 22.223], [0.043, 2.44, 16.429], [8.411, 8.051, 22.225], [0.726, 4.55, 22.182], [5.971, 8.06, 22.155], [8.741, 2.796, 20.411], [6.381, 4.374, 14.685], [6.045, 9.781, 18.108], [3.482, 7.628, 16.172], [4.917, 8.111, 18.569], [10.0, 4.506, 18.518], [2.083, 4.379, 17.908], [6.013, 9.81, 20.201], [2.023, 6.301, 21.806], [8.077, 6.034, 17.541], [1.028, 6.059, 18.106], [-0.073, 5.43, 14.455], [9.859, 1.048, 20.705], [8.767, 1.388, 16.452], [7.264, 9.802, 21.79], [-0.194, 8.055, 18.529], [0.768, 9.802, 20.225], [2.536, 7.17, 17.791], [5.415, 4.622, 18.266], [2.023, 2.799, 21.805], [4.864, 6.166, 12.69], [9.856, 4.548, 20.708], [7.416, 8.384, 17.903], [7.264, 6.301, 21.792], [2.023, 9.801, 21.806], [8.74, 9.799, 20.409], [5.275, 6.577, 16.356], [10.026, 1.081, 18.606], [6.016, 2.8, 20.203], [0.846, 2.883, 18.163], [4.8, 2.642, 16.626], [8.033, 2.253, 14.943], [7.264, 2.798, 21.792], [3.171, 8.051, 22.222], [4.602, 4.553, 20.686], [4.752, 4.555, 15.778], [6.234, 6.519, 18.096], [0.768, 2.795, 20.223], [3.487, 2.802, 20.407], [9.045, 7.783, 16.828], [3.414, 0.881, 16.783], [3.932, 3.64, 14.14], [4.601, 8.055, 20.684], [4.604, 1.053, 20.685], [7.238, 0.864, 17.775], [0.727, 8.052, 22.183], [8.41, 4.548, 22.223], [0.083, 6.468, 16.359], [9.857, 8.051, 20.708], [1.227, 3.901, 14.498], [7.913, 3.251, 17.414], [0.208, 1.27, 14.26], [0.728, 1.052, 22.182], [8.414, 1.047, 22.224], [4.783, 0.941, 18.55], [8.741, 6.3, 20.413], [3.17, 4.552, 22.22], [2.069, 1.258, 18.17], [5.553, 4.229, 12.585], [0.601, 7.169, 13.764], [2.391, 9.611, 16.948], [6.218, 9.388, 13.456], [8.714, 4.619, 17.172], [7.226, 10.355, 15.313], [3.102, 5.736, 15.325], [2.672, 4.666, 14.034], [8.852, 6.235, 12.171], [2.493, 1.781, 15.328], [9.75, 9.812, 16.609], [0.614, 2.733, 12.485], [8.6, 0.933, 11.061], [1.01, 2.332, 15.169], [3.46, 2.095, 14.03], [7.78, 3.751, 14.98], [2.66, 7.735, 12.08]]}, "run_times": ["melt and quench of 2 cells with the learned potential PET-MAD, 64 runs (161 atoms): 4,097 to 6,039 s each on 4 vCPUs (AMD EPYC).", "r²SCAN relaxation, 128 runs (161 atoms): 120 to 942 s each on 16 vCPUs (AMD EPYC, Intel Xeon).", "HSE06 single point, 4 runs (161 atoms): 430 to 622 s each on 16 vCPUs (AMD EPYC)."]}